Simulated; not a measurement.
{"title": "A matched pair for the selective deposition of Mo: MoO₂Cl₂, with no inhibitor, on Mo(110) and on La₂O₃", "precursor": "MoO₂Cl₂ [dichlorodioxomolybdenum]", "co-reactant": "H₂ [hydrogen]", "series": ["Selective deposition: each precursor, with no inhibitor, on two surfaces. The first is bare Mo(110), and the second is hydroxylated hexagonal La₂O₃(0001), with 10.0 OH per nm²", "Selective deposition: MoO₂Cl₂ [dichlorodioxomolybdenum], with no inhibitor, on two surfaces. The first is bare Mo(110), and the second is each member in turn"], "method": "Plane-wave PAW DFT, on periodic slabs. Learned potentials quenched any glass and proposed the poses and paths, and r²SCAN+rVV10 refined the lowest, so it gives the structures, bond lengths and charges. The other functionals' energies are single points on those structures, with hybrids only where the slab has a gap. A lower pose or path may exist, and only a few sorts of first reaction were searched.", "known_errors": "Such calculations failed our test of whether they predict a measured selectivity. A kinetic rule, which we fixed beforehand, turned their energies into a call of growth on one surface, on the other, or with no selectivity. It was right for 22 of 50 published cases (44%), where always saying “no selectivity” is right for 25. Of the 25 selective cases it got 6 and had 3 backwards, and it called 9 of the other 25 selective. Where all the functionals agreed it was right for 19 of 38. On 24 further cases it got 11, as does that same guess. This tests the slabs, the energies and that rule together, and says nothing of any one energy's accuracy. The simpler comparisons of rates that are given here weren't tested themselves, and neither they nor the methods' agreement should be read as a forecast of whether or where a film grows. Each surface is one small, ideal patch, which is taken to stay as it is. A rate is that of the most reactive site that was found, however scarce, so a face with few such sites can seem as reactive as one with many. Steps, grain boundaries, dirt, later reactions, the precursor's decomposition in the gas and the growth of nuclei are left out, so a ratio of first steps' rates isn't a film's selectivity. This method's transition states missed our check against measurements: r²SCAN+rVV10 put 18 of 19, mostly of small molecules on silicon and metals, lower against the gas than experiments do, and was off by 0.38 eV on average (76% of their mean size, or 3.7 decades in a rate at 250 °C), and rev-vdW-DF2 by 0.30 eV (59%). A second check judged r²SCAN+rVV10's mean errors by pass marks that we fixed beforehand. Its measurements are mostly of small molecules, and its desorptions mostly of weakly bound ones, near 200 K. The 55 free-energy barriers to desorption from metals were 22% off, mostly too high, which passes, but is no better than guessing one value for all (rev-vdW-DF2 was 30% off, mostly too low, and misses). Without Au and Ag r²SCAN+rVV10's error is 32%, which would miss. The 31 on bare oxides and graphite were 18% off, which passes (rev-vdW-DF2 was 29% off, and misses). The 20 prefactors of desorption were 1.5 decades off, mostly too high, which only just passes, but is no better than guessing one value for all. The 16 free-energy barriers to a first reaction on metals were 26% off, mostly too low, which misses (rev-vdW-DF2 was 26% off, mostly too low, and misses). The 14 free-energy barriers to a layer's decomposition on metals were 51% off, mostly too high, which misses, and is no better than guessing one value for all (rev-vdW-DF2 was 50% off, and misses). The worst was four times too high, in a perfect layer that left its fragments no free site, and 3 more layers gave no value. The 10 chances that a precursor reacts at a collision were 4.2 decades off, too high in 8, which misses, and is no better than guessing one value for all (rev-vdW-DF2 was 4.0 decades off, too high in 8, and misses). About half of those references are our estimates from the dose that saturates a face, whereas the calculation is for its best site. The 12 chances that H₂ or CH₄ reacts at a collision with a metal were 1.6 decades off, too high in 12, which passes (rev-vdW-DF2 was 1.0 decades off, too high in 10, and passes). The 43 full layers' densities were 27% off, which misses. On metals the outcome was right for 42 of 43 molecules that react on heating, and 18 of 27 that leave whole, which misses. Another 5 of its slowest cases hadn't ended. No rate was checked for a precursor of Mo, Ru or Hf, on a native oxide, or for any precursor on a layer. The La₂O₃ slab isn't in its lowest form. The values here count from the slab as it was prepared, unless they say otherwise. We didn't test whether a state has taken a lower form.", "definitions": "Energies are electronic ones, in eV, with no zero-point term. A binding energy, a top and a reaction energy count from the surface and the molecule apart, and are negative where they lie lower. A reaction's top is its highest saddle, or what stands in for one, and its products may lie higher still. Its barrier is that top above the whole molecule's bound state, as it's given. No barrier was searched between that state and the gas or a path's start, so the desorption barrier is taken as the binding's size. A reaction's values are those of the site where its path was followed, and its product may lie lower at another. A table of the fastest reaction's rates takes each method's own fastest at each temperature. A star marks what is bound to the surface, and ·H a molecule or ligand that has taken up a hydrogen.", "rates": {"about": "Rates are by transition-state theory, from each named method's energies on r²SCAN+rVV10's structures, with a value for each temperature. The spread is the range of the methods' logarithms. rev-vdW-DF2 and optB88-vdW are close kin, so their agreement shows little. Gases are ideal, with their translation, rigid rotation, symmetry number and spin. Calculated vibrations are r²SCAN+rVV10's harmonic ones, of the whole molecule and of the surface's light atoms that it engages. A small imaginary one counts as real, and any under 50 cm⁻¹ is raised to that. Estimated vibrations come from a rule of ours, which turns a gas's rigid motions into soft vibrations and is fitted to calculated ones, so their prefactors are only typical ones. On 919 calculated states, most of them outside that fit, it misses the free energy's thermal part by 12% on average (about 13-fold in a rate at 280 °C), and by far more with bulky ligands, so it's shifted to match a like calculated state where there is one. Every site is taken to cover 0.2 nm², to match the calculated one, to ignore its neighbours and to trap each molecule that strikes it while it's empty. Desorption follows from that by detailed balance. “At once” marks a constant over kT/h, about 10¹³ s⁻¹, where this theory fails and no spread is given. A reaction's rate is how fast an unreacted site is converted for good, if that were its only reaction. A product can fall back until its by-product leaves, or until a further step uses it up, which is assumed to take a second. Only the time that a site spends unreacted is counted, so a rate can exceed that step's. A reaction with no barrier, whose product lies below the bound molecule, is taken straight from the gas, with no wait as that molecule, so its rate is an upper limit. An H atom that splits off an arriving molecule on a metal is assumed not to return. The rate includes the wait for a molecule, so it can't exceed the collisions, and methods that all reach that limit may still differ on the barrier. Tunnelling, other conformers and a weakly bound molecule's free gliding are left out, so the spread isn't the whole error. These are single steps on an ideal face, and not rates of growth.", "celsius": [250, 400, 550], "pressures_Pa": {"precursor": 10, "co-reactant": 100}}, "surfaces": {"Mo(110)": {"is": "bare Mo(110)", "work_function_eV": {"r²SCAN+rVV10": 4.74}}, "La₂O₃": {"is": "hydroxylated hexagonal La₂O₃(0001), with 10.0 OH per nm²", "note": "The ending has many forms. This is the lowest that a search found in this cell, and an adsorbate may bring about a lower one.", "slab's_band_edges_from_the_vacuum_eV": {"r²SCAN+rVV10": {"highest_filled": -4.61, "lowest_empty": -0.85}, "HSE06-D3(BJ)": {"highest_filled": -5.22, "lowest_empty": -0.83}}}}, "precursor_on_the_clean_surfaces": {"Mo(110)": {"cell": "1.12 nm², 64 atoms before the gas, 3×3 k-points and 540 eV", "doubts": ["Some of these results are doubtful; see the notes after them."], "whole_molecule": {"held_by": "4 bonds between its Mo and the face's Mo, 4 bonds between its O and the face's Mo and 5 bonds between its Cl and the face's Mo", "shortest_distances_Å": {"its Mo to the face's Mo": 2.39, "its O to the face's Mo": 1.91, "its Cl to the face's Mo": 2.51}, "its_most_stretched_bond": "Mo–Cl, by 27%", "bader_charge_of_the_bound_molecule_e": -2.42, "binding_energy_eV": {"r²SCAN+rVV10": -5.06, "rev-vdW-DF2": -4.54, "optB88-vdW": -4.52, "spread": "0.54 eV (11%)"}, "vibrations": "calculated", "desorption": {"log10_prefactor_per_second_at_400_C": 17.6, "log10_rate_constant_per_second": {"r²SCAN+rVV10": [-30.1, -19.5, -12.7], "rev-vdW-DF2": [-25.1, -15.5, -9.5], "optB88-vdW": [-24.9, -15.4, -9.4], "spread": [5.2, 4.1, 3.3]}}}, "fastest_reaction_by_r²SCAN+rVV10_at_400_C": {"equation": "MoO₂Cl₂ → MoO₂Cl* + Cl*", "doubts": ["Some of these results are doubtful; see the notes after them."], "sort": "scission of its Mo–Cl bond", "bader_charge_of_the_gas's_atoms_at_its_end_e": -2.71, "reaction_energy_eV": {"r²SCAN+rVV10": -5.98, "rev-vdW-DF2": -5.35, "optB88-vdW": -5.3, "spread": "0.68 eV (11%)"}, "vibrations": "calculated", "notes_on_the_results": {"doubts": ["No barrier was found on the path to its product, so its rate is an upper limit.", "Its reaction energy is that of a lower form of the product, to which no way was calculated."]}}, "log10_rate_of_the_fastest_reaction_per_site_per_second": {"r²SCAN+rVV10": [4.2, 4.2, 4.1], "rev-vdW-DF2": [4.2, 4.2, 4.1], "optB88-vdW": [4.2, 4.2, 4.1], "spread": [0.0, 0.0, 0.0]}, "other_reactions": [{"equation": "MoO₂Cl₂ → MoOCl* + O* + Cl*, in which further bonds part too", "doubts": ["Some of these results are doubtful; see the notes after them."], "r²SCAN+rVV10": {"top_eV": -5.16, "reaction_energy_eV": -6.15}, "notes_on_the_results": {"doubts": ["Another proposed path, which might be lower, came to nothing in DFT.", "One of its bonds parts where no saddle was located, so its saddle is that of another stage.", "Bonds other than its own changed too, and the energies include that."]}}], "notes_on_the_results": {"doubts": ["The bound molecule has a bond far longer than in the gas (Mo–Cl, by 27%), so it's only loosely called whole.", "The single point of the bound molecule has a force of 0.18 eV/Å, where the run that made its structure had 0.02. That run had no spin, and the single point has moments."]}}, "La₂O₃": {"cell": "1.20 nm², 108 atoms before the gas, 1×1 k-points and 540 eV", "doubts": ["Some of these results are doubtful; see the notes after them."], "whole_molecule": {"held_by": "2 bonds between its Mo and the face's O, 1 bond between its O and the face's La, 1 bond between its Cl and the face's La, 3 hydrogen bonds between its Cl and the face's H and 1 hydrogen bond between its O and the face's H", "shortest_distances_Å": {"its Mo to the face's O": 1.86, "its O to the face's La": 2.7, "its Cl to the face's La": 3.11}, "its_most_stretched_bond": "Mo–Cl, by 19%", "bader_charge_of_the_bound_molecule_e": -0.5, "binding_energy_eV": {"r²SCAN+rVV10": -3.17, "rev-vdW-DF2": -2.77, "optB88-vdW": -2.92, "HSE06-D3(BJ)": -3.3, "ωB97M-V": -3.07, "spread": "0.53 eV (17%)"}, "vibrations": "calculated", "desorption": {"log10_prefactor_per_second_at_400_C": 18.7, "log10_rate_constant_per_second": {"r²SCAN+rVV10": [-10.6, -4.1, 0.1], "rev-vdW-DF2": [-6.8, -1.1, 2.5], "optB88-vdW": [-8.2, -2.2, 1.6], "HSE06-D3(BJ)": [-11.9, -5.1, -0.8], "ωB97M-V": [-9.7, -3.3, 0.7], "spread": [5.1, 4.0, 3.3]}}}, "fastest_reaction_by_r²SCAN+rVV10_at_400_C": {"equation": "MoO₂Cl₂ → MoO₂Cl* + Cl*", "doubts": ["Some of these results are doubtful; see the notes after them."], "sort": "scission of its Mo–Cl bond", "lengths_at_its_top_Å": {"Mo–Cl, parting": 3.02, "Mo–O, forming": 1.87, "Cl–La, forming": 2.9}, "bader_charge_of_the_gas's_atoms_at_its_end_e": -0.58, "barrier_eV": {"r²SCAN+rVV10": 0.12, "rev-vdW-DF2": 0.1, "optB88-vdW": 0.09, "HSE06-D3(BJ)": 0.08, "ωB97M-V": 0.11, "spread": "0.04 eV (33%)"}, "top_eV": {"r²SCAN+rVV10": -3.05, "rev-vdW-DF2": -2.66, "optB88-vdW": -2.83, "HSE06-D3(BJ)": -3.23, "ωB97M-V": -2.97, "spread": "0.57 eV (19%)"}, "reaction_energy_eV": {"r²SCAN+rVV10": -3.08, "rev-vdW-DF2": -2.71, "optB88-vdW": -2.87, "HSE06-D3(BJ)": -3.28, "ωB97M-V": -2.99, "spread": "0.57 eV (19%)"}, "vibrations": "calculated and estimated", "log10_prefactor_per_second_at_400_C": 13.6, "notes_on_the_results": {"doubts": ["By r²SCAN+rVV10 at 400 °C its product mostly falls back, so its rate rests on the assumed further step, and would be higher if that is quicker.", "Its product is only a shoulder just past the saddle, and no settled form of it was found.", "Its top has no imaginary vibration among the atoms that were moved, so it's very flat, or needs more of the face to move."]}}, "log10_rate_of_the_fastest_reaction_per_site_per_second": {"r²SCAN+rVV10": [-0.6, -0.4, -0.3], "rev-vdW-DF2": [-0.3, -0.1, -0.1], "optB88-vdW": [-0.1, 0.0, 0.1], "HSE06-D3(BJ)": [0.0, 0.1, 0.2], "ωB97M-V": [-0.5, -0.3, -0.2], "spread": [0.6, 0.5, 0.5]}, "other_reactions": [{"equation": "O–H* + MoO₂Cl₂ → O–MoOCl₂(OH)*", "doubts": ["Some of these results are doubtful; see the notes after them."], "r²SCAN+rVV10": {"top_eV": -2.28, "reaction_energy_eV": -2.38}, "notes_on_the_results": {"doubts": ["At 400 °C its product mostly falls back.", "Its saddle is very loose, or another motion's."]}}], "notes_on_the_results": {"doubts": ["One of the face's protons moved to, or well towards, another atom under the bound molecule. The binding includes that, and no barrier to it was searched for.", "D3's coefficients for Mo switch near these structures, by a step of about 0.12 eV for each such atom, so HSE06-D3(BJ)'s values are less sure."]}}}, "co_reactant_on_the_clean_surface": {"Mo(110)": {"cell": "1.12 nm², 64 atoms before the gas, 3×3 k-points and 510 eV", "whole_molecule": {"held_by": "2 bonds between its H and the face's Mo", "shortest_distances_Å": {"its H to the face's Mo": 1.88}, "its_most_stretched_bond": "H–H, by 17%", "bader_charge_of_the_bound_molecule_e": -0.17, "binding_energy_eV": {"r²SCAN+rVV10": -0.5, "rev-vdW-DF2": -0.4, "optB88-vdW": -0.35, "spread": "0.15 eV (30%)"}, "vibrations": "calculated", "desorption": {"log10_prefactor_per_second_at_400_C": 14.4, "log10_rate_constant_per_second": {"r²SCAN+rVV10": [10.2, 11.2, 11.7], "rev-vdW-DF2": [11.1, 11.9, 12.3], "optB88-vdW": [11.6, 12.3, 12.6], "spread": [1.4, 1.1, 0.9]}}}, "fastest_reaction_by_r²SCAN+rVV10_at_400_C": {"equation": "H₂ → H* + H*", "doubts": ["Some of these results are doubtful; see the notes after them."], "sort": "scission of its H–H bond", "lengths_at_its_top_Å": {"H–H, parting": 1.06}, "bader_charge_of_the_gas's_atoms_at_its_end_e": -0.98, "barrier_eV": {"r²SCAN+rVV10": 0.05, "rev-vdW-DF2": 0.07, "optB88-vdW": 0.08, "spread": "0.03 eV"}, "top_eV": {"r²SCAN+rVV10": -0.45, "rev-vdW-DF2": -0.34, "optB88-vdW": -0.27, "spread": "0.18 eV (40%)"}, "reaction_energy_eV": {"r²SCAN+rVV10": -1.62, "rev-vdW-DF2": -1.41, "optB88-vdW": -1.33, "spread": "0.29 eV (18%)"}, "vibrations": "calculated", "log10_prefactor_per_second_at_400_C": 13.0, "notes_on_the_results": {"doubts": ["By r²SCAN+rVV10 at 400 °C its H could return within a second, so its rate holds only if that H is carried off."]}}, "log10_rate_of_the_fastest_reaction_per_site_per_second": {"r²SCAN+rVV10": [6.2, 6.2, 6.1], "rev-vdW-DF2": [6.2, 6.1, 6.0], "optB88-vdW": [6.2, 6.0, 5.9], "spread": [0.0, 0.2, 0.2]}}}, "comparison": {"about": "These are calculated steps on ideal slabs, and no forecast of whether or where a film grows, even where the methods agree. A rule that we built on such steps called 22 of 50 published cases of selective deposition rightly (44%), where always saying “no selectivity” gets 25. What follows comes from the same states as the rates above. The precursor's uptake is how often an empty site gains it for at least a second. Where the bound molecule stays that long, every collision is assumed to count, less any that a calculated saddle before that state turns back. Otherwise it's the collisions times the chance of its likeliest reaction that leaves its central atom there. It has a range where a product can fall back or carry that atom off, or where the whole molecule, if it ignored its neighbours, would fill most sites but leaves within a second, as the further step that uses that state up takes a second or no time. Where r²SCAN+rVV10 has a by-product leave within that second, its calculated exit is the further step, and gives no range.", "log10_of_the_precursor's_uptake_on_Mo(110)_over_that_on_La₂O₃": {"r²SCAN+rVV10": [0.0, 0.0, 0.5], "rev-vdW-DF2": [0.0, 0.0, "0.0 to 2.6"], "optB88-vdW": [0.0, 0.0, "0.0 to 1.6"], "spread": [0.0, 0.0, 2.1]}, "at_400_C": "By r²SCAN+rVV10, on Mo(110) the precursor binds by 5.1 eV and stays, and is assumed to be taken up at every collision, which is an upper limit, as any barrier on its way in is left out. On Mo(110) its bound state already has a bond far longer than in the gas, and so is partly reacted. On La₂O₃ the precursor binds by 3.2 eV and stays, and is assumed to be taken up at every collision, which is an upper limit, as any barrier on its way in is left out. Its calculated uptake is within tenfold on the two by all 3 methods. It's over 1 s⁻¹ on both by all 3 methods."}}